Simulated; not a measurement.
{"title": "On fluorinated α-Al₂O₃(0001), with 10.2 F per nm², SiBr₄ hands one Br to one Al atom, and leaves with one of the surface's halogen atoms", "sort": "barrier of a ligand exchange", "process": "A model of a step in thermal atomic layer etching. Materials and reagents are varied systematically, so this pair needn't be a known or workable etch.", "equation": "F* + SiBr₄ → Br* + SiFBr₃", "notation": "A star marks what is bound to the surface. Each gas is the one written molecule, though some would condense or form dimers, as those of Al and Ga do strongly.", "surface": "fluorinated α-Al₂O₃(0001), with 10.2 F per nm². The reacting atom is one of the top Al atoms, chosen for its bonds to F. It starts with 2 O and 2 F as neighbours, of which 1 F is terminal. Only paths that hand the ligand to that atom were searched.", "series": [{"series": "On fluorides and fluorinated surfaces, SiBr₄ hands one Br to a metal atom, and leaves with one of the surface's halogen atoms", "what_changes": "the surface", "here": "fluorinated α-Al₂O₃(0001), with 10.2 F per nm²"}, {"series": "On surfaces of Al₂O₃ that end in a halide, SiBr₄ hands one Br to a metal atom, and leaves with one of the surface's halogen atoms", "what_changes": "the face or the site", "here": "fluorinated α-Al₂O₃(0001), with 10.2 F per nm²"}, {"series": "On fluorinated α-Al₂O₃(0001), with 10.2 F per nm², a reagent hands one Br to one Al atom, and leaves with one of the surface's halogen atoms", "what_changes": "the reagent", "here": "SiBr₄"}, {"series": "On fluorinated α-Al₂O₃(0001), with 10.2 F per nm², SiL₄ hands one L to one Al atom, and leaves with one of the surface's halogen atoms", "what_changes": "the ligand L", "here": "Br"}], "method": {"slab": "The slab was cut from the bulk crystal, with 4 Al–O₃–Al layers, of which the lowest is held. Some of the top layer's O were each exchanged for two F, at places that were sought with the learned potential PET-MAD and ranked in r²SCAN+rVV10. Its back has the same ending, which is held too. For this record DFT relaxed all but the 42 held atoms of the slab's 154 (Al₅₆O₇₀F₂₈), in a periodic cell of 12.58 by 12.58 Å at 120° (1.37 nm²) that is 30 Å high.", "dft": "Plane-wave PAW DFT, with a cutoff of 570 eV (around which the plane waves fade out), the Γ point alone, Gaussian smearing of 0.02 eV and a dipole correction. Each gas is one molecule in a box, at the same cutoff. Structures were converged on r²SCAN+rVV10's own forces, to 0.03 eV/Å unless a doubt says otherwise, by our optimiser, in which a learned potential only chooses the next point. Each energy is then a single point with a search for lower electronic states, magnetic ones included. The values in HSE06-D3(BJ), rev-vdW-DF2, RPBE and ωB97M-V are such single points on r²SCAN+rVV10's structures, and not those methods' own minima or saddles. RPBE has no dispersion term, so can put a state that dispersion binds, as it does a large adsorbed molecule, far too high.", "search": "Paths were searched with the potential PET-MAD (PET-MAD-S 1.6, learned from r²SCAN without spin), with D3(BJ) added. From 60 choices of reacting atoms it relaxed 224 poses with the bonds half made, tried to climb from 34 of them to saddles, and drove the bonds from 20 other starts, and found 40 paths, repeats included. The choices were of these sorts: Si goes to a terminal F of the same Al atom; Si goes to a terminal F that isn't bonded to that Al atom; Si goes to a bridging F of the same Al atom; Si goes to a bridging F that isn't bonded to that Al atom. 2 of the lowest paths were then tried in DFT. The record gives one that runs downhill from the gas if there is one, and otherwise the lowest, preferring those without side reactions. Each saddle has a negative curvature in DFT, and was followed down on both sides. A lower path, or another reaction altogether, may exist. Any barrier between the gas and the path's start wasn't searched for in DFT. Where a path's products lie above its saddle, it was ranked mostly by their energy in the potential. The potential also searched for deeper bound states, from about 30 starts in which the ligand had already passed. In r²SCAN+rVV10, none had a rise to the products over 0.1 eV above the path's largest.", "zero_point_terms": "They are harmonic, from the vibrations of 10 atoms at and around the reacting bonds, with all the others held.", "warnings": "The optimiser's points go through the program's interface for dynamics, which can warn of a trajectory's energy whenever the search jumps to an unrelated structure. A real change of electronic state at a given structure shows against its single point, and is then listed as a doubt."}, "known_errors": ["This sort missed our check against the temperatures at which chlorosilanes begin to exchange Cl for F on fluoride powders, which tests only an order. Over 14 cases, the path's highest point over the free reagent in r²SCAN+rVV10 put 16 of 22 like pairs (73%) in the measured order, where the mark was 75% and chance gives 50%. No other reagent or sort of surface was tested. Si(CH₃)₄, which doesn't react, lay above SiCl₄ on 5 of the 5 fluorides that have both values, where the mark was 5 of 6. No single step's measured barrier was found.", "A search with twice the effort and another seed led DFT to a highest saddle or a product over 0.1 eV lower in 8 of 28 repeated cases (by up to 1.19 eV), and to another sort of outcome in 3. On bare oxides alone, it found a lower one in 4 of 7. A finer k-mesh changed 14 cases' energies by 0.003 eV on average (0.4% of their mean size), and by at most 0.01.", "Molecules and crystals passed our check of the changes between like cases, against measured or tabulated enthalpies, which include the vibrations that these energies lack. r²SCAN+rVV10's mean errors, with their shares of the enthalpies' mean size, were 0.17 eV (5%) for 19 sublimations of halides, 0.10 eV (9%) for 13 gaseous dimers and adducts, 0.31 eV (33%) for 9 gas reactions that each exchange two to four F for Cl (half of it from InF₃ alone) and 0.33 eV (35%) for 4 reactions that form gaseous acetylacetonates. In the first two groups its values mostly lie above the enthalpies. On r²SCAN+rVV10's structures the four shares were 4, 8, 50 and 52% in HSE06-D3(BJ); 11, 10, 39 and 46% in rev-vdW-DF2; 43, 42, 41 and 53% in RPBE; 4, 5, 35 and 24% in ωB97M-V.", "Energies are electronic ones, extrapolated to no smearing, with no zero-point, thermal or entropy terms and no spin–orbit coupling. They hold for this slab and coverage, and the slab's size wasn't varied for this case."], "reacting_bonds": {"site_and_mechanism": "Si goes to a terminal F of the same Al atom", "bonds_to_form": ["Br159–Al144", "Si155–F153"], "bonds_to_break": ["Si155–Br159"], "bonds_free_to_break_or_stay": ["F153–Al144"]}, "outcome": "One saddle was found on the path.", "values": [{"quantity": "barrier", "definition": "The energy of the saddle less that of the path's start.", "eV": {"r²SCAN+rVV10": 0.55, "HSE06-D3(BJ)": 0.54, "rev-vdW-DF2": 0.55, "RPBE": 0.75, "ωB97M-V": 0.57}, "agreement": "The slab's 4 methods with dispersion span 0.03 eV, or 5% of r²SCAN+rVV10's value.", "zero_point_term_to_add_eV": {"r²SCAN+rVV10": -0.01}}, {"quantity": "saddle's energy from the gas", "definition": "The energy of the saddle less that of the reactants apart. It's negative where the saddle lies below the gas's level.", "eV": {"r²SCAN+rVV10": 0.14, "HSE06-D3(BJ)": 0.05, "rev-vdW-DF2": 0.29, "RPBE": 1.35, "ωB97M-V": 0.14}, "agreement": "The slab's 4 methods with dispersion agree on the sign, and span 0.24 eV, or 171% of r²SCAN+rVV10's value. RPBE, without dispersion, has the same sign as r²SCAN+rVV10.", "zero_point_term_to_add_eV": {"r²SCAN+rVV10": 0.0}}, {"quantity": "reverse barrier", "definition": "The energy of the saddle less that of the path's end.", "eV": {"r²SCAN+rVV10": 1.04, "HSE06-D3(BJ)": 1.03, "rev-vdW-DF2": 0.95, "RPBE": 1.16, "ωB97M-V": 1.08}, "agreement": "The slab's 4 methods with dispersion span 0.13 eV, or 13% of r²SCAN+rVV10's value.", "zero_point_term_to_add_eV": {"r²SCAN+rVV10": -0.02}}, {"quantity": "largest rise", "definition": "Each method's own largest rise from one state to a later one, between the reactants and the products, among the states that it calculated. In r²SCAN+rVV10 it's from the path's start to the saddle.", "eV": {"r²SCAN+rVV10": 0.55, "HSE06-D3(BJ)": 0.61, "rev-vdW-DF2": 0.55, "RPBE": 1.35, "ωB97M-V": 0.57}, "agreement": "The slab's 4 methods with dispersion span 0.06 eV, or 11% of r²SCAN+rVV10's value.", "zero_point_term_to_add_eV": {"r²SCAN+rVV10": -0.01}}, {"quantity": "adsorption energy", "definition": "The energy of the path's start less that of the reactants apart. It's negative where the gas binds, before it reacts. Only places near the reacting sites were searched.", "eV": {"r²SCAN+rVV10": -0.41, "HSE06-D3(BJ)": -0.5, "rev-vdW-DF2": -0.26, "RPBE": 0.59, "ωB97M-V": -0.43}, "agreement": "The slab's 4 methods with dispersion agree on the sign, and span 0.24 eV, or 59% of r²SCAN+rVV10's value. RPBE, without dispersion, has the opposite sign to r²SCAN+rVV10.", "zero_point_term_to_add_eV": {"r²SCAN+rVV10": 0.01}}, {"quantity": "reaction energy", "definition": "The energy of the products apart less that of the reactants apart. It's negative where the step releases energy. The surface after was relaxed from this path's end, and may not be in its lowest form.", "eV": {"r²SCAN+rVV10": -0.35, "HSE06-D3(BJ)": -0.38, "rev-vdW-DF2": -0.28, "RPBE": -0.19, "ωB97M-V": -0.38}, "agreement": "The slab's 4 methods with dispersion agree on the sign, and span 0.10 eV, or 29% of r²SCAN+rVV10's value. RPBE, without dispersion, has the same sign as r²SCAN+rVV10.", "zero_point_term_to_add_eV": {"r²SCAN+rVV10": 0.0}}, {"quantity": "reaction energy before anything leaves", "definition": "The energy of the path's end less that of the reactants apart.", "eV": {"r²SCAN+rVV10": -0.9, "HSE06-D3(BJ)": -0.99, "rev-vdW-DF2": -0.66, "RPBE": 0.19, "ωB97M-V": -0.94}, "agreement": "The slab's 4 methods with dispersion agree on the sign, and span 0.33 eV, or 37% of r²SCAN+rVV10's value. RPBE, without dispersion, has the opposite sign to r²SCAN+rVV10.", "zero_point_term_to_add_eV": {"r²SCAN+rVV10": 0.02}}, {"quantity": "desorption energy of what leaves", "definition": "The energy of the products apart less that of the path's end. It includes the surface's relaxation afterwards, and no barrier to it was searched for.", "eV": {"r²SCAN+rVV10": 0.55, "HSE06-D3(BJ)": 0.61, "rev-vdW-DF2": 0.38, "RPBE": -0.38, "ωB97M-V": 0.57}, "agreement": "The slab's 4 methods with dispersion agree on the sign, and span 0.23 eV, or 42% of r²SCAN+rVV10's value. RPBE, without dispersion, has the opposite sign to r²SCAN+rVV10.", "zero_point_term_to_add_eV": {"r²SCAN+rVV10": -0.01}}], "rate_constants": {"about": "log₁₀ of rates in s⁻¹ over one saddle at one site, by harmonic transition-state theory. Each takes its method's energies, and r²SCAN+rVV10's quantum vibrations of the atoms that the zero-point terms cover, with those under 50 cm⁻¹ raised to that. The spread is that of the methods with dispersion. It isn't the whole error, since tunnelling, other paths, anharmonic motion and the other atoms' entropy are left out. None is given where a barrier is too low for the theory, or from a molecule that the method binds by under 3kT. They haven't been checked against measurements, and aren't rates of growth or etching.", "tables": [{"of": "From the gas over the saddle. It's for a free site and an ideal gas at 1 Torr, and holds while adsorbed molecules mostly desorb again. None is given where they would mostly fill the site.", "rates": [{"celsius": 150, "log10_per_second": {"r²SCAN+rVV10": -2.4, "HSE06-D3(BJ)": -1.2, "rev-vdW-DF2": -4.2, "RPBE": -16.7, "ωB97M-V": -2.3}, "spread_in_decades": 3.0}, {"celsius": 250, "log10_per_second": {"r²SCAN+rVV10": -1.9, "HSE06-D3(BJ)": -1.0, "rev-vdW-DF2": -3.3, "RPBE": -13.5, "ωB97M-V": -1.9}, "spread_in_decades": 2.3}, {"celsius": 350, "log10_per_second": {"r²SCAN+rVV10": -1.6, "HSE06-D3(BJ)": -0.8, "rev-vdW-DF2": -2.8, "RPBE": -11.3, "ωB97M-V": -1.5}, "spread_in_decades": 2.0}]}, {"of": "From the path's start over the saddle. The molecule can desorb instead, so this doesn't rank gases by how readily they react.", "rates": [{"celsius": 150, "log10_per_second": {"r²SCAN+rVV10": 5.5, "HSE06-D3(BJ)": 5.7, "rev-vdW-DF2": 5.6, "RPBE": null, "ωB97M-V": 5.4}, "spread_in_decades": 0.3}, {"celsius": 250, "log10_per_second": {"r²SCAN+rVV10": 6.8, "HSE06-D3(BJ)": 6.9, "rev-vdW-DF2": 6.8, "RPBE": null, "ωB97M-V": 6.7}, "spread_in_decades": 0.2}, {"celsius": 350, "log10_per_second": {"r²SCAN+rVV10": 7.6, "HSE06-D3(BJ)": 7.7, "rev-vdW-DF2": 7.7, "RPBE": null, "ωB97M-V": 7.5}, "spread_in_decades": 0.2}]}, {"of": "Backwards from the path's end over the saddle. The molecule can desorb instead, so this doesn't rank gases by how readily they react.", "rates": [{"celsius": 150, "log10_per_second": {"r²SCAN+rVV10": -0.4, "HSE06-D3(BJ)": -0.3, "rev-vdW-DF2": 0.7, "RPBE": null, "ωB97M-V": -0.9}, "spread_in_decades": 1.6}, {"celsius": 250, "log10_per_second": {"r²SCAN+rVV10": 1.9, "HSE06-D3(BJ)": 2.0, "rev-vdW-DF2": 2.8, "RPBE": null, "ωB97M-V": 1.6}, "spread_in_decades": 1.2}, {"celsius": 350, "log10_per_second": {"r²SCAN+rVV10": 3.5, "HSE06-D3(BJ)": 3.6, "rev-vdW-DF2": 4.3, "RPBE": null, "ωB97M-V": 3.2}, "spread_in_decades": 1.1}]}]}, "states": {"about": "All of these are r²SCAN+rVV10's, unless a key names another method. An atom's number is its place in the cell, and a bonded neighbour is any atom within about 1.3 times the sum of the covalent radii, which at a saddle can be a mere contact. Energies count from the surface before the step, with any arriving gas far away. An imaginary wavenumber is from DFT's curvature along a direction that the optimiser's model gave, so its size is a lower limit. A slab's gap and edges are those of the whole thin slab at its k-points, surface states and underside included, so they aren't the material's own. Where a molecule has no bound empty level, its LUMO is a state of its box. The dipole is the whole cell's, and is positive where its positive end is on top.", "in_order": [{"state": "the surface before the step", "is": "a minimum", "lengths_Å": {"F153–Al144": 1.63}, "bonded_neighbours_Å": {"Al144": "F153 1.63, F137 1.87, O130 1.75, O125 1.75", "F153": "Al144 1.63"}, "bader_charges_e": {"Al144": 2.6, "F153": -0.86}, "gap_eV": {"r²SCAN+rVV10": 6.53, "HSE06-D3(BJ)": 7.62}, "band_edges_from_the_vacuum_eV": {"r²SCAN+rVV10": {"highest_filled": -10.26, "lowest_empty": -3.73}, "HSE06-D3(BJ)": {"highest_filled": -11.18, "lowest_empty": -3.56}}, "dipole_e_Å": -0.01}, {"state": "the arriving gas", "is": "a molecule of SiBr₄", "lengths_Å": {"Si155–Br159": 2.19}, "bonded_neighbours_Å": {"Si155": "Br158 2.19, Br157 2.19, Br156 2.19, Br159 2.19", "Br159": "Si155 2.19"}, "bader_charges_e": {"Si155": 2.72, "Br159": -0.68}, "homo_lumo_gap_eV": {"r²SCAN+rVV10": 5.37, "HSE06-D3(BJ)": 6.11}}, {"state": "the path's start", "is": "a minimum", "energy_eV": -0.41, "lengths_Å": {"Br159–Al144": 2.71, "Si155–F153": 3.06, "Si155–Br159": 2.28, "F153–Al144": 1.66}, "bonded_neighbours_Å": {"Al144": "F153 1.66, F137 2.04, O130 1.76, O125 1.77, Br159 2.71", "F153": "Al144 1.66", "Si155": "Br158 2.17, Br156 2.18, Br157 2.18, Br159 2.28", "Br159": "Si155 2.28, Al144 2.71"}, "bader_charges_e": {"Al144": 2.59, "F153": -0.89, "Si155": 2.71, "Br159": -0.68, "sum over the atoms from the gas": 0.08}, "gap_eV": {"r²SCAN+rVV10": 4.98, "HSE06-D3(BJ)": 5.75}, "dipole_e_Å": 0.74}, {"state": "the saddle", "is": "a saddle", "energy_eV": 0.14, "lengths_Å": {"Br159–Al144": 2.38, "Si155–F153": 1.84, "Si155–Br159": 2.67, "F153–Al144": 1.81}, "angles_deg": {"Si155–Br159–Al144": 80, "F153–Al144–Br159": 80, "Br159–Si155–F153": 72, "Al144–F153–Si155": 125}, "imaginary_wavenumber_per_cm": 57, "bonded_neighbours_Å": {"Al144": "O130 1.75, O125 1.77, F153 1.81, F137 2.11, Br159 2.38", "F153": "Al144 1.81, Si155 1.84", "Si155": "F153 1.84, Br156 2.19, Br158 2.20, Br157 2.22, Br159 2.67", "Br159": "Al144 2.38, Si155 2.67"}, "bader_charges_e": {"Al144": 2.58, "F153": -0.93, "Si155": 2.71, "Br159": -0.66}, "gap_eV": {"r²SCAN+rVV10": 3.9, "HSE06-D3(BJ)": 4.68}, "dipole_e_Å": 0.59}, {"state": "the path's end", "is": "a minimum", "energy_eV": -0.9, "lengths_Å": {"Br159–Al144": 2.21, "Si155–F153": 1.6, "Si155–Br159": 3.91, "F153–Al144": 3.64}, "bonded_neighbours_Å": {"Al144": "O125 1.75, O130 1.76, F137 1.88, Br159 2.21", "F153": "Si155 1.60", "Si155": "F153 1.60, Br157 2.18, Br156 2.18, Br158 2.18", "Br159": "Al144 2.21"}, "bader_charges_e": {"Al144": 2.54, "F153": -0.89, "Si155": 2.92, "Br159": -0.77}, "gap_eV": {"r²SCAN+rVV10": 4.59, "HSE06-D3(BJ)": 5.33}, "dipole_e_Å": 0.37}, {"state": "the surface after the step", "is": "a minimum", "lengths_Å": {"Br159–Al144": 2.21}, "bonded_neighbours_Å": {"Al144": "O130 1.76, O125 1.76, F137 1.89, Br159 2.21", "Br159": "Al144 2.21"}, "bader_charges_e": {"Al144": 2.54, "Br159": -0.77}, "gap_eV": {"r²SCAN+rVV10": 5.27, "HSE06-D3(BJ)": 6.01}, "band_edges_from_the_vacuum_eV": {"r²SCAN+rVV10": {"highest_filled": -8.82, "lowest_empty": -3.55}, "HSE06-D3(BJ)": {"highest_filled": -9.38, "lowest_empty": -3.37}}, "dipole_e_Å": 0.13}, {"state": "the leaving gas", "is": "a molecule of SiBr₃F", "lengths_Å": {"Si155–F153": 1.58}, "bonded_neighbours_Å": {"F153": "Si155 1.58", "Si155": "F153 1.58, Br158 2.18, Br156 2.18, Br157 2.18"}, "bader_charges_e": {"F153": -0.86, "Si155": 2.94}, "homo_lumo_gap_eV": {"r²SCAN+rVV10": 5.86, "HSE06-D3(BJ)": 6.57}}]}, "structures": {"about": "Positions in Å of the reacting groups and the atoms that hold them, with the vacuum along +z. The minima and saddles are r²SCAN+rVV10's. The slab is periodic in its plane, so two bonded atoms may be printed a cell apart.", "the path's start": "O125 6.85 0.44 14.77; O130 4.08 -0.04 14.79; F137 5.09 2.60 14.65; Al144 5.35 0.83 15.64; F153 5.00 1.82 16.93; Si155 6.33 0.55 19.37; Br156 7.70 2.10 18.68; Br157 7.28 -0.71 20.87; Br158 4.45 1.35 20.10; Br159 5.91 -0.89 17.66", "the saddle": "O125 6.84 0.44 14.75; O130 4.06 -0.04 14.77; F137 5.09 2.58 14.71; Al144 5.36 0.72 15.67; F153 4.68 1.83 16.93; Si155 5.03 1.74 18.73; Br156 6.96 2.77 18.59; Br157 4.91 0.59 20.63; Br158 3.36 3.14 19.02; Br159 5.79 -0.57 17.63", "the path's end": "O125 6.86 0.42 14.70; O130 4.07 -0.03 14.76; F137 5.04 2.55 14.84; Al144 5.38 0.84 15.55; F153 3.55 3.42 17.35; Si155 3.22 3.76 18.88; Br156 5.08 4.33 19.84; Br157 2.41 1.97 19.82; Br158 1.76 5.39 18.85; Br159 5.58 0.85 17.75"}, "run_times": ["search for a molecule's low forms with the learned potential OrbMol-v2, 2 runs (5 atoms): 10 to 11 s each on 8 vCPUs (AMD EPYC, Intel Xeon).", "search for the step's paths with the learned potential PET-MAD and D3(BJ) (159 atoms): 6,438 s on 16 vCPUs (Intel Xeon).", "r²SCAN+rVV10 relaxation, with the learned potential PET-MAD choosing the steps, 10 runs (154 to 159 atoms): 86 to 509 s each on 16 vCPUs (AMD EPYC, Intel Xeon).", "r²SCAN+rVV10 single point, with a search for lower electronic states, 12 runs (154 to 159 atoms): 59 to 180 s each on 16 vCPUs (AMD EPYC, Intel Xeon, Intel Xeon 6975P-C).", "r²SCAN+rVV10 relaxation of a molecule in the DFT code, with the learned potential PET-MAD choosing the steps, 3 runs (5 atoms): 20 to 26 s each on 8 vCPUs (AMD EPYC, AMD EPYC 9755, Intel Xeon).", "r²SCAN+rVV10 single point of a molecule in the DFT code, with a search for lower electronic states, 5 runs (5 atoms): 25 to 41 s each on 8 vCPUs (AMD EPYC, AMD EPYC 9755, Intel Xeon).", "r²SCAN+rVV10 search for saddles and their ends in the DFT code, with the learned potential PET-MAD choosing the steps (159 atoms): 1,147 s on 16 vCPUs (Intel Xeon).", "rev-vdW-DF2 single point of a molecule in the DFT code, with a search for lower electronic states, 4 runs (5 atoms): 20 to 42 s each on 8 vCPUs (AMD EPYC, Intel Xeon).", "RPBE single point of a molecule in the DFT code, with a search for lower electronic states, 4 runs (5 atoms): 10 to 22 s each on 8 vCPUs (AMD EPYC, Intel Xeon).", "HSE06-D3(BJ) single point of a molecule in the DFT code, with a search for lower electronic states, 2 runs (5 atoms): 27 s each on 8 vCPUs (Intel Xeon).", "ωB97M-V single point of a molecule in the DFT code, with a search for lower electronic states, 2 runs (5 atoms): 99 to 106 s each on 8 vCPUs (Intel Xeon).", "rev-vdW-DF2 single point, with a search for lower electronic states, 2 runs (154 atoms): 64 to 78 s each on 16 vCPUs (AMD EPYC, AMD EPYC 9755).", "RPBE single point, with a search for lower electronic states, 2 runs (154 atoms): 48 to 54 s each on 16 vCPUs (AMD EPYC, Intel Xeon 6975P-C).", "HSE06-D3(BJ) single point, with a search for lower electronic states (154 atoms): 18 s on one H200.", "ωB97M-V single point, with a search for lower electronic states (154 atoms): 31 s on one H200.", "rev-vdW-DF2 single points on 4 structures in the DFT code, with a search for lower electronic states (159 atoms): 428 s on 16 vCPUs (Intel Xeon Platinum 8488C).", "RPBE single points on 4 structures in the DFT code, with a search for lower electronic states (159 atoms): 142 s on 16 vCPUs (AMD EPYC).", "HSE06-D3(BJ) single points on 4 structures in the DFT code, with a search for lower electronic states (159 atoms): 83 s on one H100.", "ωB97M-V single points on 4 structures in the DFT code, with a search for lower electronic states (159 atoms): 150 s on one H100.", "r²SCAN+rVV10 force constants by finite differences in the DFT code, 5 runs (154 to 159 atoms): 261 to 1,330 s each on 16 vCPUs (AMD EPYC, Intel Xeon).", "r²SCAN+rVV10 force constants by finite differences in the DFT code, 2 runs (5 atoms): 205 to 298 s each on 8 vCPUs (Intel Xeon).", "search for bound states with the learned potential PET-MAD and D3(BJ) (159 atoms): 361 s on 16 vCPUs (Intel Xeon).", "search for low forms with the learned potential PET-MAD and D3(BJ) (154 atoms): 1,922 s on 16 vCPUs (AMD EPYC).", "HSE06-D3(BJ) single point, with a search for lower electronic states (154 atoms): 15 s on one H100.", "ωB97M-V single point, with a search for lower electronic states (154 atoms): 29 s on one H100.", "r²SCAN+rVV10 relaxation of a molecule in the DFT code, with the learned potential OrbMol-v2 choosing the steps, 2 runs (5 atoms): 16 to 17 s each on 16 vCPUs (AMD EPYC).", "HSE06-D3(BJ) single point of a molecule in the DFT code, with a search for lower electronic states, 2 runs (5 atoms): 11 s each on one H200.", "ωB97M-V single point of a molecule in the DFT code, with a search for lower electronic states (5 atoms): 17 s on one H100.", "ωB97M-V single point of a molecule in the DFT code, with a search for lower electronic states (5 atoms): 17 s on one H200."]}